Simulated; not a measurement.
{"formula": "NH4FeBr3", "space_group": "P1", "property": "lattice thermal conductivity", "of": {"temperature_K": 600}, "method": {"name": "the phonons' Boltzmann equation with three-phonon, four-phonon and isotope scattering but none by spins, and wave-like tunnelling between branches, on forces from r²SCAN+U+rVV10", "program": "The DFT code, phono3py 4.13 and FourPhonon 1.3, with our own scripts for the force constants", "known_error": "In our tests near 300 K, some in PBEsol, crystals that were too anharmonic for this method or had imaginary modes came out at 0.3 to 4 times the measured value."}, "notes": ["The crystal is taken as perfectly ordered, and any mixing of its elements on one kind of site, as in a solid solution, would usually lower the conductivity, and greatly if their masses differ widely.", "The forces are those of the antiferromagnetic state that was calculated, at 0 K. Heat that the spins carry is left out, and so is their scattering of phonons. That scattering would lower the lattice's part, above all where the spins are disordered. In our test at 300 K, MnF₂, MnO and MnTe, and NiO and Fe₂O₃ with a U, came out at 0.7 to 1.4 times their measured conductivities, but Cr₂O₃ at 3.4 times.", "An element's sites are numbered in the order in which the structure lists them.", "Wavevectors q are in the reciprocal axes of the conventional cell.", "The remaining notes are on the crystal's structure and ground state.", "In our tests on five chlorides and bromides, the gap in r²SCAN with a U was up to 1.5 eV too narrow.", "r²SCAN+U+rVV10 can choose the wrong magnetic order, or give one to a crystal that really has none.", "With a U, an order of the d orbitals can distort a crystal far more than it really does."], "caution": "Some of these results are doubtful; see the notes after them.", "structure": {"cell": {"a": 6.373, "b": 7.269, "c": 7.359, "alpha": 60.9, "beta": 85.46, "gamma": 83.7}, "sites": [["N", "1a", 0, 0, 0], ["N", "1a", 0.4675, 0.6527, 0.7014], ["H", "1a", 0.0056, 0.1304, 0.8542], ["H", "1a", 0.1313, 0.9839, 0.0795], ["H", "1a", 0.3206, 0.6157, 0.7711], ["H", "1a", 0.4704, 0.6623, 0.5568], ["H", "1a", 0.4975, 0.796, 0.6871], ["H", "1a", 0.5767, 0.5361, 0.7935], ["H", "1a", 0.868, 0.0213, 0.0796], ["H", "1a", 0.9936, 0.8648, 0.9881], ["Fe", "1a", 0.2465, 0.326, 0.3556], ["Fe", "1a", 0.7477, 0.3227, 0.3572], ["Br", "1a", 0.0045, 0.5195, 0.0212], ["Br", "1a", 0.0393, 0.0006, 0.4798], ["Br", "1a", 0.4572, 0.6535, 0.226], ["Br", "1a", 0.4917, 0.1315, 0.684], ["Br", "1a", 0.5459, 0.185, 0.1629], ["Br", "1a", 0.9493, 0.4705, 0.5417]], "relaxed_in": "r²SCAN+U+rVV10 (U = 2.5 eV on Fe)", "starting_structure": "a calculated one from the Materials Project"}, "values": {"conductivity_W_per_m_K": null}, "ground_state": {"method": "r²SCAN+U+rVV10", "program": "dft", "energy_above_hull_meV_per_atom": 5, "magnetic_order": "antiferromagnetic"}, "notes_on_the_results": {"notes": ["Those differ slightly, which adds to the error of any difference between the runs, and can by itself fail a check.", "The conductivity isn't settled, since at 600 K the calculated widths of its phonons are on average 100.0% of their frequencies, counting none as over 100%, and we trust this perturbation theory only up to 8%. Without four-phonon scattering, whose calculated rates are unsure once they are so high, the mean width would be 46.0%. The fitted force constants give no imaginary phonon.", "Much of the heat would pass by tunnelling between modes, which this method overestimates in a crystal of weakly bound layers, chains or molecules. The solution itself came to 0.45 W/(m K), as a mean over directions. That and the figures below may be far off, and count as no values. In our tests, crystals that were too anharmonic mostly came out at 0.4 to 0.9 times their measured conductivities, but CuI at 4 times. The force constants were fitted to the forces in 142 randomly displaced supercells, with Born charges found by perturbation theory with PBEsol+U, on the crystal as relaxed in that, with a U of 3.5 eV on Fe.", "By direction, the solution came to 0.42 W/(m K) along a, 0.54 along b and 0.46 along c, and its principal values are 0.37, 0.40 and 0.57. The lowest lies 34° from the normal to b and c. The lowest isn't settled, since much of it is tunnelling between modes, which this method overestimates across weakly bound layers or chains. The middle principal value, 0.40, may be too high, since 100% of it is tunnelling between modes, which this method overestimates across weakly bound chains or molecules.", "The heat capacity is 1.84 MJ/(m³ K). In displacements as large as classical thermal motion's, the cubic forces are 26% of the harmonic ones. The strongest bonds set that figure, which says little of a loosely held atom. Over all the modes, most of which carry little heat, the phonons' widths are on average 100.0% of their frequencies, and would be 46.0% without four-phonon scattering. Four-phonon collisions make 100% of the scattering of those that carry the heat.", "Half of the heat is carried by phonons below 22 cm⁻¹, and nine tenths below 145, in a spectrum that reaches 3449 and whose widest gap runs from 1693 to 3204. Half is carried by free paths of over 0.00 nm, in modes that hold 0.48% of the heat capacity. Half is carried by phonons that are faster than 1.5 km/s, and half by those that live longer than 0.00 ps. These medians follow whichever modes still carry the heat, so more scattering can raise them.", "By frequency, in steps of 25 cm⁻¹ from zero, the shares of the heat are 61, 18, 7, 2, 1, 1, 1, 2 and 5%, with 2% above 225. By branch, counted from the lowest at each wavevector, the first 6 carry 17, 35, 23, 4, 1 and 4%, and the other 48 together 15%.", "These are the 8 modes with the largest shares of the heat on this mesh of 441 wavevectors, each with its number of equivalent wavevectors, its frequency, speed and lifetime, and their joint share: branch 3 at q = (0, 0, 1/7), ×2, 21 cm⁻¹, 2.6 km/s, 0.00 ps, 6.7%; branch 2 at q = (0, 0, 1/7), ×2, 12 cm⁻¹, 1.5 km/s, 0.01 ps, 5.1%; branch 3 at q = (1/9, 0, 0), ×2, 20 cm⁻¹, 3.3 km/s, 0.00 ps, 3.7%; branch 2 at q = (1/9, 1/7, 1/7), ×2, 15 cm⁻¹, 2.2 km/s, 0.00 ps, 1.9%; branch 3 at q = (0, 1/7, 1/7), ×2, 21 cm⁻¹, 2.6 km/s, 0.00 ps, 1.8%; branch 2 at q = (1/9, 0, 0), ×2, 7 cm⁻¹, 1.3 km/s, 0.00 ps, 1.6%; branch 2 at q = (1/9, 0, −1/7), ×2, 18 cm⁻¹, 1.8 km/s, 0.00 ps, 1.5%; branch 3 at q = (0, 1/7, 0), ×2, 21 cm⁻¹, 2.5 km/s, 0.00 ps, 1.4%. The modes nearest Γ also stand for the longer waves that the mesh misses, so their shares, and those of the lowest frequencies, depend on the mesh. The four-phonon rates are sampled at random, so the lifetime and share of a mode that is scattered mostly that way can be far off.", "It would be 18% higher without four-phonon scattering, the same with one isotope of each element, and the same by relaxation times. Tunnelling between modes gives 100% of it, or 0.45 W/(m K), which is left out of the shares of the heat above. In grains of 100 nm, whose walls scatter every phonon, it is 0.45 W/(m K), or 100% as much. That includes 0.45 W/(m K) of tunnelling, which was calculated again with the walls' scattering added to the modes' widths. Of the heat in those grains, tunnelling aside, half is carried below 22 cm⁻¹ and nine tenths below 145, and the lowest three branches carry 76%. Tunnelling isn't calculated again for the mean values without four-phonon scattering and with one isotope of each element, but is held at 0.45 W/(m K).", "By the fitted force constants, the lowest optical mode at Γ is 40 cm⁻¹, with 94% of its kinetic energy on Br (20% on Br1 and 20% on Br4); and the lowest mode of the waves that double the cell, at q = (0, 0, 1/2), is 16 cm⁻¹, moving the atoms mostly along a, with 80% of its kinetic energy on Br (14% on Br4 and 14% on Br3) and 18% on Fe. Under 40 cm⁻¹ the fit can be off by tens of cm⁻¹, and can hide a weak instability. A mode can be low because its atoms are heavy, so these shares needn't show which atom is held most loosely.", "At 600 K its phonons are strongly damped. Heat then also shifts their frequencies, which is left out, and can change the value by a third or more. The widths and the four-phonon share may be too high, and the conductivity too low, since the crystal has stiff bonds, with phonons up to 3449 cm⁻¹, and where such bonds swing, as in a molecular ion, this method can overstate four-phonon scattering. Hydrogen's zero-point motion is large, and its effect on the force constants is left out. In our test, r²SCAN gave LiH 1.5 times its measured conductivity, and NaH 3 times a pressed pellet's.", "In its harmonic spectrum, by frozen waves, a mode at Γ or on the zone's boundary is too soft, beside the calculation's noise, to be sure of its frequency or that it's real.", "The remaining notes are on the crystal's structure and ground state.", "The crystal's relaxation began in space group P6_3 with 18 atoms in the primitive cell, and didn't keep that symmetry."]}, "run_times": {"this_property": ["Drawing of randomly displaced supercells: 6 s on 4 vCPUs (AMD EPYC).", "r²SCAN+U+rVV10 single point, 132 runs (spin-polarised): from 57 s (108 atoms, 2 k-points) to 7.9 min (180 atoms, 2 k-points) on 16 vCPUs (AMD EPYC), summing to 6.1 h.", "r²SCAN+U+rVV10 single point, with its SCF unconverged, 12 runs (2 k-points, spin-polarised): from 17 min (144 atoms) to 34 min (180 atoms) on 16 vCPUs (AMD EPYC), summing to 5.0 h.", "r²SCAN+U+rVV10 single point, 10 runs (2 k-points, spin-polarised): from 17 min (144 atoms) to 70 min (180 atoms) on 32 vCPUs, summing to 5.9 h.", "r²SCAN+U+rVV10 single point, 4 runs (spin-polarised): from 19 min (144 atoms, 1 k-point) to 47 min (144 atoms, 2 k-points) on 16 vCPUs (AMD EPYC), summing to 2.2 h.", "PBEsol+U single point, 2 runs (36 atoms, 16 k-points, spin-polarised): 22 to 29 s each on 16 vCPUs (AMD EPYC).", "PBEsol+U search for the lowest filling of the orbitals (36 atoms, 6 k-points, spin-polarised, light settings): 5.2 min on 4 vCPUs (AMD EPYC).", "PBEsol+U relaxation, 3 runs (36 atoms, spin-polarised): from 70 s (18 k-points, 2 steps) to 3.4 min (64 k-points, 2 steps) on 16 vCPUs (AMD EPYC), summing to 7.2 min.", "PBEsol+U single point with band energies, 2 runs (36 atoms, 64 k-points, spin-polarised): 84 s (bands at 75 k-points) and 88 s (bands at 70 k-points) on 16 vCPUs (AMD EPYC).", "PBEsol+U DFPT permittivity and Born charges with their ground state (36 atoms, 30 k-points, 48-point k-mesh for the field's response in a reduced basis, spin-polarised): 8.0 min on 16 vCPUs (AMD EPYC).", "phono3py and FourPhonon, phonon Boltzmann transport with three-phonon scattering and randomly sampled four-phonon processes, after a fit of force constants to given forces (18 atoms, 441 three-phonon q-points): 34 min on 32 vCPUs (AMD EPYC).", "Together these used 426 vCPU-hours."]}}